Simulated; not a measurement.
{"formula": "Ag2SiS3", "space_group": "Cmc2_1", "property": "surface energy and band edges", "of": {"face": "(3 1 0)", "termination": "S (out of AgSiS), with Ag at 0.30 Å, S at 1.01 Å, AgSi (out of AgSiS) at 1.15 Å and S at 1.40 Å beneath it as cut"}, "method": {"name": "r²SCAN on a slab", "program": "dft"}, "notes": ["The cut isn't flat, but goes round some atoms.", "The cut breaks 7.9 Ag–S (2.63 Å) and 2.6 Si–S (2.19 Å) bonds per nm², for the two new faces together.", "The slab is bare and stoichiometric. A learned potential (PET-OMat) chose its cut and starting positions, from which r²SCAN relaxed it, with its middle held.", "The remaining notes are on the crystal's structure and ground state.", "r²SCAN puts Cu's and Ag's filled d levels too high, so such a compound's gap is typically 0.6 to 1.1 eV too narrow, and can close."], "caution": "Some of these results are doubtful; see the notes after them.", "values": {"surface_energy_J_per_m2": null, "ionisation_energy_eV": null, "electron_affinity_eV": null}, "structure": {"cell": {"a": 11.546, "b": 7.055, "c": 6.28}, "sites": [["Ag", "8b", 0.1482, 0.1353, 0], ["Si", "4a", 0, 0.3463, 0.472], ["S", "4a", 0, 0.3707, 0.8288], ["S", "8b", 0.1537, 0.2077, 0.3953]], "relaxed_in": "r²SCAN", "starting_structure": "a calculated one from the Open Quantum Materials Database", "slab": {"atoms": 48, "thickness_A": 13.5, "surface_cell": {"a": 6.28, "b": 12.05, "gamma": 90.0}}}, "ground_state": {"method": "r²SCAN", "program": "dft", "energy_above_hull_meV_per_atom": 12, "magnetic_order": "none"}, "notes_on_the_results": {"notes": ["More than 3.5 Å below the face, neighbouring atoms move 0.6 Å against each other as the slab relaxes, so it may no longer be a piece of this crystal. So its figures are unreliable, and none is given as a value.", "The remaining notes are on the crystal's structure and ground state.", "Another structure of this formula, one from the Materials Project in space group P2_1/c, lies 9 meV per atom below the crystal."], "on_the_method": {"known_error": "None applies, since it gives no value."}}, "run_times": {"this_property": ["The learned potential PET-OMat, first guess at the structure, which DFT may not use (12 atoms): 10 s on 4 vCPUs (AMD EPYC).", "The learned potential PET-OMat, screening and relaxations of candidate slabs, 3 runs (at most 128 atoms): from 66 s (1 face) to 5.3 min (12 faces) on 16 vCPUs (AMD EPYC), summing to 9.1 min.", "r²SCAN relaxation in a fixed cell, 6 runs (cell with vacuum): from 22 s (36 atoms, 9 k-points, 6 steps) to 32 s (24 atoms, 9 k-points, 9 steps) on 16 vCPUs, summing to 2.5 min.", "r²SCAN single point, 9 runs: from 15 s (12 atoms, 48 k-points) to 49 s (36 atoms, 12 k-points, cell with vacuum) on 4 vCPUs (AMD EPYC), summing to 3.8 min.", "r²SCAN single point, 2 runs (cell with vacuum): 18 s (36 atoms, 12 k-points) and 27 s (48 atoms, 8 k-points) on 16 vCPUs (AMD EPYC).", "r²SCAN single point with band energies, 2 runs (36 atoms, 12 k-points, bands at 16 k-points, cell with vacuum): 32 to 41 s each on 16 vCPUs (AMD EPYC).", "r²SCAN single point with band energies, 2 runs (12 atoms, 36 k-points, bands at 1 k-point): 10 s each on 4 vCPUs (AMD EPYC).", "HSE06 single point with band energies (12 atoms, 36 k-points, bands at 2 k-points): 20 s on 16 vCPUs (AMD EPYC).", "HSE06 single point, 2 runs (24 atoms, 4 k-points, cell with vacuum): 23 to 25 s each on 16 vCPUs (AMD EPYC).", "Together these used 4.2 vCPU-hours.", "These runs were for 4 cuts of its faces together."]}}